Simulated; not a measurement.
{"material": "amorphous SiO₂/largely crystalline HfO₂ with an oxide layer of 50% Mo and 50% Ta", "family": "dipole layers between amorphous silica and largely crystalline hafnia", "design": {"dopant": "Mo", "codopant": "Ta", "share": 50}, "added_cations_1e14_per_cm2": {"Mo": 3.63, "Ta": 3.63}, "method": "Learned potentials made this structure. NEP89 quenched the two films, and PET-MAD relaxed them, and then, with every mass set to 25 u, melted the middle of the stack at 5000 K, held it at 3200 K for 4.5 ps, cooled it to 1400 K in 9 ps and then to 100 K, and relaxed it. r²SCAN at 500 eV (PAW, Γ point, dipole correction) then relaxed it for up to 12 steps, towards 0.12 eV/Å. Atoms tagged 0 stayed where the potentials put them, and those tagged 2 moved as one body. The undoped stacks' and crystalline oxides' values were calculated beforehand in the DFT code, with the same PAW files. A threshold shift is the vacuum step of a blank, which is the same stack with a layer of HfO₂, less this stack's.", "check_against_measurements": "This method missed its check: for six elements, differences between mean shifts were 0.32 V off, where 0.25 was allowed and predicting no change gives 0.44. That supports a large change's direction, and not its size. The other quantities are unchecked. No measured shift was compared for Mo.", "limits": "There is no silicon channel, gate metal or fixed charge, and the layer was put at the interface by hand. The potentials have no explicit long-range electrostatics. PET-MAD's energies favour large dipoles more than r²SCAN's do, so it probably exaggerates differences between layers. The slab's free faces can set its gap. The melt's height is fixed by an assumed volume for each oxide, which the added thickness mostly repeats.", "note": "This is one small glass. Its step scatters from glass to glass by 0.6 to 1.2 V, depending on the layer, so only the mean of many is a prediction. A state's shares are as the DFT code divides it among the atoms, and another division would give other shares.", "zero_of_the_shifts": "The blank only adds HfO₂ to HfO₂, which should shift nothing, yet its vacuum step lies 0.26 ± 0.05 V from that of the stack with no layer, for an unknown cause. So the zero of these shifts is unsure by about that much, and those from the blank were mostly more negative than the measured ones.", "threshold_shift_of_all_cells_V": {"mean": -0.344, "standard_error": 0.074, "cells": 125, "mean_from_the_stack_with_no_layer": -0.078}, "r2SCAN": {"vacuum_step_hafnia_less_silica_eV": -0.163, "slab_gap_eV": 2.444, "highest_filled_state_shares": {"O": 0.94, "Si": 0.0, "Hf": 0.05, "Mo": 0.0, "Ta": 0.0}, "lowest_empty_state_shares": {"O": 0.36, "Si": 0.0, "Hf": 0.04, "Mo": 0.55, "Ta": 0.05}, "threshold_shift_V": -0.291, "largest_force_left_eV_per_angstrom": 0.104, "dopants": {"Mo": {"effective_coordination_number": 3.99, "oxygen_bond_angstrom": 1.791, "share_of_its_oxygens_on_Si": 0.28, "share_of_its_oxygens_on_Hf": 0.33}, "Ta": {"effective_coordination_number": 5.38, "oxygen_bond_angstrom": 1.954, "share_of_its_oxygens_on_Si": 0.17, "share_of_its_oxygens_on_Hf": 0.44}}, "Si_O_Si_bridges": 42, "oxygens_on_one_Si": 13, "O_O_bonds": 0}, "structure_from_the_learned_potentials": {"cell_angstrom": [10.5, 10.5, 31.0], "elements": "O O Si Si Si O O O Si O O Si O O Si O Si O Si Si O O O O O Si O Si O O O O Si O Si Si O O Si O O O O Si O O O O O O Si O O Si O O O O O O Si O Si O Si Si O O O Si Si O O O O O O O Hf O O Hf O Hf O Hf Hf O Hf O Hf Hf O O Hf O O O Hf O O O O O O Hf O O Hf O O Hf O O Hf O Hf O Hf O Hf Hf Hf O Hf O Hf O O O Hf O O O O O O O O O Hf O O Hf O O O O O Mo Ta O O Mo Ta Ta O O O O Mo O Mo O O O O Ta O O O O O O", "tags": "111000111001100110111010000111100000001000100111101011110011111010111000221111211121221112211211222122211221112111112111122122111212121122111112111111111111111111111111111111", "positions_angstrom": [[3.852, 9.935, 10.693], [10.283, 1.388, 9.348], [0.799, 6.484, 11.318], [5.177, 0.056, 7.164], [10.236, 8.836, 7.55], [8.065, 0.122, 8.863], [5.448, 8.676, 13.211], [0.842, 5.015, 12.034], [7.641, 0.321, 12.204], [1.141, 4.42, 7.943], [4.697, 5.555, 5.983], [3.311, 2.798, 11.252], [8.975, 0.155, 11.264], [2.021, 5.082, 5.579], [1.091, 3.98, 6.377], [9.29, 4.371, 14.013], [2.817, 0.064, 11.726], [6.965, 6.523, 7.127], [9.421, 0.048, 9.734], [4.806, 4.319, 9.701], [1.139, 6.339, 9.75], [5.476, 10.496, 8.727], [8.056, 6.784, 9.529], [4.266, 1.364, 6.765], [8.49, 2.088, 7.134], [3.159, 6.142, 6.109], [2.283, 10.496, 5.793], [5.384, 9.819, 10.216], [2.78, 7.718, 14.591], [1.908, 2.728, 10.405], [5.686, 4.857, 10.953], [9.384, 10.019, 6.754], [2.674, 8.983, 6.307], [4.204, 9.258, 6.884], [2.622, 1.268, 6.777], [8.585, 3.684, 6.79], [8.774, 4.814, 7.971], [2.877, 6.382, 7.696], [1.351, 1.379, 9.688], [6.706, 0.15, 6.558], [2.934, 7.616, 5.425], [1.292, 8.655, 7.138], [4.816, 6.379, 12.698], [8.154, 0.487, 7.285], [1.854, 2.555, 6.198], [7.296, 6.973, 12.088], [3.293, 4.923, 9.666], [2.536, 9.738, 13.073], [4.496, 2.762, 10.104], [9.471, 7.399, 7.357], [5.032, 4.759, 12.48], [7.084, 4.106, 6.2], [8.574, 4.771, 11.211], [1.801, 8.351, 13.447], [6.383, 0.081, 11.217], [5.612, 8.206, 10.566], [10.009, 3.853, 5.944], [5.543, 4.683, 8.347], [2.226, 3.358, 19.747], [9.799, 7.066, 11.483], [8.379, 6.398, 11.051], [7.801, 3.609, 19.044], [1.1, 7.009, 18.494], [2.164, 1.002, 8.337], [5.788, 7.539, 12.05], [2.068, 5.464, 8.76], [3.38, 1.497, 12.205], [1.479, 0.222, 10.835], [7.3, 1.617, 13.093], [8.352, 6.4, 7.989], [6.032, 5.204, 6.873], [10.206, 9.215, 9.13], [9.378, 3.422, 23.93], [1.872, 10.282, 23.312], [10.046, 1.851, 17.907], [7.713, 9.096, 21.854], [8.277, 5.897, 18.334], [9.973, 1.916, 21.739], [3.314, 8.683, 23.76], [7.744, 6.934, 20.564], [7.694, 4.467, 21.844], [6.532, 2.436, 14.764], [9.956, 8.766, 25.575], [5.881, 3.767, 22.627], [1.902, 1.687, 25.236], [3.083, 1.646, 23.574], [3.777, 5.2, 20.022], [5.019, 5.814, 22.626], [8.545, 1.748, 19.889], [4.132, 3.464, 23.726], [8.689, 1.503, 23.726], [0.717, 0.169, 21.514], [7.252, 1.162, 21.129], [6.813, 4.838, 24.471], [6.008, 0.089, 22.513], [10.224, 3.742, 19.75], [9.769, 7.116, 23.689], [7.215, 7.829, 25.501], [5.94, 6.702, 24.55], [8.206, 2.77, 15.922], [9.883, 10.257, 23.435], [1.507, 3.638, 23.437], [1.983, 8.734, 25.39], [6.804, 2.203, 23.42], [5.231, 9.363, 20.969], [0.629, 7.009, 25.15], [1.726, 6.898, 23.451], [2.041, 1.854, 21.79], [6.039, 7.56, 21.539], [2.43, 5.117, 21.699], [1.895, 5.113, 25.459], [3.607, 1.824, 20.21], [10.347, 7.208, 17.152], [9.847, 4.242, 16.979], [8.919, 8.638, 20.317], [1.802, 7.458, 12.108], [8.722, 5.326, 23.691], [4.578, 1.454, 21.904], [0.939, 3.57, 21.436], [7.811, 5.9, 16.101], [1.166, 6.963, 21.506], [3.026, 5.259, 23.751], [0.514, 3.471, 25.131], [4.544, 1.822, 18.445], [8.385, 8.625, 24.096], [9.898, 1.506, 25.418], [5.524, 0.47, 17.344], [10.208, 5.308, 21.826], [4.817, 6.906, 20.009], [7.382, 10.419, 24.094], [3.495, 8.72, 19.68], [9.919, 5.296, 25.471], [2.268, 6.736, 19.83], [5.399, 8.474, 23.313], [7.418, 6.935, 23.128], [2.878, 8.247, 21.786], [3.944, 6.849, 24.812], [4.31, 0.106, 23.998], [7.998, 9.613, 13.257], [9.696, 0.016, 20.007], [8.696, 5.198, 20.245], [1.954, 8.358, 18.208], [2.46, 0.021, 20.167], [0.69, 10.356, 25.024], [4.823, 3.703, 20.797], [0.321, 8.594, 14.026], [7.508, 0.898, 18.238], [4.72, 9.507, 18.33], [0.146, 8.698, 21.474], [9.797, 4.036, 12.44], [8.817, 0.994, 16.709], [5.323, 7.184, 15.763], [6.996, 0.583, 15.812], [4.544, 8.309, 14.809], [9.259, 9.461, 14.63], [0.738, 3.639, 17.997], [4.747, 1.945, 15.802], [3.572, 4.046, 12.248], [9.591, 0.782, 14.852], [10.328, 6.981, 19.676], [4.027, 3.532, 16.677], [2.24, 2.937, 17.018], [8.598, 7.404, 17.046], [9.41, 9.669, 16.649], [4.11, 4.656, 18.11], [6.08, 3.843, 16.573], [1.373, 5.432, 18.026], [7.846, 4.326, 17.154], [8.108, 8.087, 15.394], [5.873, 3.968, 13.58], [3.681, 4.545, 15.397], [10.122, 2.389, 12.305], [4.575, 9.798, 15.685], [8.002, 8.429, 18.384]]}, "structure_after_r2SCAN": {"cell_angstrom": [10.5, 10.5, 31.0], "elements": "O O Si Si Si O O O Si O O Si O O Si O Si O Si Si O O O O O Si O Si O O O O Si O Si Si O O Si O O O O Si O O O O O O Si O O Si O O O O O O Si O Si O Si Si O O O Si Si O O O O O O O Hf O O Hf O Hf O Hf Hf O Hf O Hf Hf O O Hf O O O Hf O O O O O O Hf O O Hf O O Hf O O Hf O Hf O Hf O Hf Hf Hf O Hf O Hf O O O Hf O O O O O O O O O Hf O O Hf O O O O O Mo Ta O O Mo Ta Ta O O O O Mo O Mo O O O O Ta O O O O O O", "tags": "111000111001100110111010000111100000001000100111101011110011111010111000221111211121221112211211222122211221112111112111122122111212121122111112111111111111111111111111111111", "positions_angstrom": [[3.871, 9.937, 10.704], [10.292, 1.39, 9.335], [0.809, 6.5, 11.297], [5.177, 0.056, 7.164], [10.236, 8.836, 7.55], [8.065, 0.122, 8.863], [5.466, 8.684, 13.191], [0.873, 5.022, 11.987], [7.664, 0.341, 12.176], [1.141, 4.42, 7.943], [4.697, 5.555, 5.983], [3.313, 2.801, 11.254], [9.004, 0.164, 11.25], [2.021, 5.082, 5.579], [1.091, 3.98, 6.377], [9.36, 4.403, 13.992], [2.829, 0.064, 11.728], [6.965, 6.523, 7.127], [9.429, 0.053, 9.721], [4.803, 4.315, 9.697], [1.14, 6.361, 9.725], [5.476, 10.496, 8.727], [8.057, 6.785, 9.525], [4.266, 1.364, 6.765], [8.49, 2.088, 7.134], [3.159, 6.142, 6.109], [2.283, 10.496, 5.793], [5.398, 9.827, 10.219], [2.788, 7.693, 14.563], [1.912, 2.726, 10.405], [5.685, 4.866, 10.934], [9.384, 10.019, 6.754], [2.674, 8.983, 6.307], [4.204, 9.258, 6.884], [2.622, 1.268, 6.777], [8.585, 3.684, 6.79], [8.774, 4.814, 7.971], [2.877, 6.382, 7.696], [1.357, 1.377, 9.692], [6.706, 0.15, 6.558], [2.934, 7.616, 5.425], [1.292, 8.655, 7.138], [4.825, 6.389, 12.684], [8.154, 0.487, 7.285], [1.854, 2.555, 6.198], [7.306, 6.966, 12.082], [3.287, 4.914, 9.658], [2.556, 9.735, 13.075], [4.496, 2.761, 10.101], [9.471, 7.399, 7.357], [5.042, 4.772, 12.464], [7.084, 4.106, 6.2], [8.589, 4.768, 11.205], [1.814, 8.347, 13.433], [6.399, 0.112, 11.195], [5.636, 8.214, 10.558], [10.009, 3.853, 5.944], [5.543, 4.683, 8.347], [2.206, 3.398, 19.624], [9.806, 7.068, 11.468], [8.388, 6.391, 11.046], [7.8, 3.667, 18.943], [1.078, 7.063, 18.382], [2.164, 1.002, 8.337], [5.805, 7.549, 12.044], [2.068, 5.464, 8.76], [3.379, 1.501, 12.206], [1.493, 0.216, 10.83], [7.356, 1.66, 13.032], [8.352, 6.4, 7.989], [6.032, 5.204, 6.873], [10.206, 9.215, 9.13], [9.358, 3.484, 23.824], [1.852, 10.345, 23.206], [10.098, 1.898, 17.805], [7.679, 9.169, 21.748], [8.224, 5.962, 18.239], [9.965, 1.985, 21.63], [3.294, 8.745, 23.654], [7.737, 6.994, 20.485], [7.673, 4.514, 21.726], [6.566, 2.443, 14.715], [9.936, 8.829, 25.469], [5.859, 3.821, 22.532], [1.882, 1.75, 25.13], [3.063, 1.709, 23.468], [3.734, 5.252, 19.868], [5.012, 5.877, 22.54], [8.538, 1.822, 19.827], [4.112, 3.527, 23.62], [8.669, 1.566, 23.62], [0.709, 0.222, 21.406], [7.243, 1.236, 21.052], [6.793, 4.901, 24.365], [5.983, 0.141, 22.423], [10.215, 3.809, 19.65], [9.749, 7.179, 23.583], [7.195, 7.892, 25.395], [5.92, 6.765, 24.444], [8.253, 2.784, 15.839], [9.863, 10.32, 23.329], [1.487, 3.701, 23.331], [1.963, 8.797, 25.284], [6.783, 2.27, 23.336], [5.204, 9.42, 20.865], [0.609, 7.071, 25.044], [1.706, 6.96, 23.345], [2.03, 1.922, 21.682], [6.011, 7.607, 21.441], [2.406, 5.179, 21.577], [1.875, 5.176, 25.353], [3.602, 1.884, 20.112], [10.333, 7.236, 17.057], [9.861, 4.305, 16.89], [8.895, 8.704, 20.232], [1.815, 7.476, 12.077], [8.702, 5.388, 23.585], [4.572, 1.53, 21.809], [0.928, 3.634, 21.336], [7.82, 5.934, 15.993], [1.146, 7.02, 21.403], [3.006, 5.321, 23.645], [0.494, 3.533, 25.025], [4.548, 1.849, 18.354], [8.365, 8.688, 23.99], [9.878, 1.568, 25.312], [5.537, 0.488, 17.274], [10.185, 5.369, 21.732], [4.789, 6.946, 19.916], [7.362, 10.482, 23.988], [3.477, 8.768, 19.588], [9.899, 5.359, 25.365], [2.252, 6.815, 19.724], [5.379, 8.536, 23.207], [7.397, 7.004, 23.023], [2.86, 8.302, 21.683], [3.924, 6.912, 24.706], [4.29, 0.169, 23.892], [7.983, 9.621, 13.209], [9.669, 0.08, 19.922], [8.678, 5.263, 20.147], [1.926, 8.417, 18.091], [2.456, 0.073, 20.08], [0.67, 10.418, 24.918], [4.764, 3.778, 20.696], [0.326, 8.586, 13.986], [7.532, 0.94, 18.163], [4.732, 9.527, 18.238], [0.128, 8.755, 21.369], [9.838, 4.039, 12.419], [8.839, 1.022, 16.651], [5.314, 7.191, 15.764], [7.014, 0.597, 15.74], [4.549, 8.301, 14.781], [9.259, 9.464, 14.579], [0.745, 3.68, 17.911], [4.758, 1.95, 15.711], [3.585, 4.053, 12.238], [9.594, 0.777, 14.778], [10.313, 7.018, 19.577], [4.029, 3.531, 16.57], [2.253, 2.977, 16.918], [8.579, 7.444, 16.982], [9.421, 9.693, 16.592], [4.142, 4.677, 17.983], [6.114, 3.83, 16.48], [1.391, 5.478, 17.943], [7.871, 4.368, 17.046], [8.044, 8.147, 15.348], [5.911, 3.983, 13.538], [3.726, 4.54, 15.275], [10.161, 2.392, 12.305], [4.582, 9.805, 15.629], [7.98, 8.478, 18.314]]}, "run_times": ["melt and quench of 2 cells with the learned potential PET-MAD, 64 runs (174 atoms): 3,138 to 5,772 s each on 4 vCPUs (AMD EPYC, Intel Xeon).", "r²SCAN relaxation, 128 runs (174 atoms): 139 to 947 s each on 16 vCPUs (AMD EPYC, Intel Xeon).", "HSE06 single point, 4 runs (174 atoms): 534 to 1,585 s each on 16 vCPUs (AMD EPYC, Intel Xeon)."]}